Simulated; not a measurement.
{"formula": "V3Al", "space_group": "Fm-3m", "property": "effective masses", "method": {"name": "r²SCAN without spin–orbit coupling or phonons, as the bare bands' conductivity masses, averaged over each edge's carriers at 300 K", "program": "The DFT code and BoltzTraP2 26.3.1", "known_error": "We have no test on magnets, whose masses depend strongly on the functional."}, "notes": ["The distance to the next band is the least at one k-point, among the states within 0.1 eV of the edge.", "The moments are held in their order, which a real crystal may have lost at 300 K. Another order, even of nearly the same energy, can halve or double a heavy mass.", "Coordinates of k are in the reciprocal axes of the conventional cell.", "The remaining notes are on the crystal's structure and ground state.", "In an intermetallic compound, boride, carbide or silicide of a transition metal, the gap in r²SCAN can be too wide as well as too narrow.", "r²SCAN can choose the wrong magnetic order, or give one to a crystal that really has none."], "caution": "Some of these results are doubtful; see the notes after them.", "structure": {"cell": {"a": 6.103}, "sites": [["V", "4a", 0, 0, 0], ["V", "8c", 0.25, 0.25, 0.25], ["Al", "4b", 0.5, 0.5, 0.5]], "relaxed_in": "r²SCAN", "starting_structure": "a calculated one from the Alexandria database"}, "values": {"electron_mass_mₑ": 0.47, "electron_density_of_states_mass_mₑ": 2.5, "effective_density_of_conduction_states_at_300_K_per_cm3": 1e+20, "conduction_bottom_at": "near k = (0.57, 0.57, 0)", "distance_to_the_next_conduction_band_of_its_spin_eV": 0.67, "hole_mass_mₑ": 0.71, "hole_density_of_states_mass_mₑ": 4.2, "effective_density_of_valence_states_at_300_K_per_cm3": 2.2e+20, "valence_top_at": "near k = (0.57, 0.57, 0)", "distance_to_the_next_valence_band_of_its_spin_eV": 0.41}, "ground_state": {"method": "r²SCAN", "program": "dft", "energy_above_hull_meV_per_atom": 0, "magnetic_order": "antiferromagnetic"}, "notes_on_the_results": {"notes": ["The gap of these bands, 0.39 eV, is well under HSE06's, 0.89, but HSE06 can overstate the gaps of such compounds, so either may be the nearer.", "The real crystal may be a metal, without these band edges."]}, "run_times": {"this_property": ["r²SCAN single point with band energies, 7 runs (4 atoms, 9×9×9 k-mesh, spin-polarised): from 10 s (bands at 2 k-points) to 33 s (bands at 320 k-points) on 4 vCPUs (Intel Xeon), summing to 2.4 min.", "BoltzTraP2, band interpolation and Boltzmann transport (4 atoms, 6 bands, 675 irreducible k-points): 75 s on 4 vCPUs (AMD EPYC).", "Together these used 15 vCPU-minutes."]}}